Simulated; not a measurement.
{"formula": "NaLi3Pa4O12", "space_group": "Im-3", "property": "relaxed structure and formation energy", "method": {"name": "r²SCAN", "program": "dft", "known_error": "On compounds of Pa to Cm in our tests, with or without rVV10, it missed over 50 measured formation enthalpies by 0.07 to 0.08 eV per atom and 147 volumes by 2.2% on average. Its competing phases and elements may have used any of our builds. Put on one zero, their energies agreed within 0.13 meV per atom in nine of ten, but about one magnetic run in fifty ended in another state."}, "notes": ["A learned potential took the relaxation's first steps, and DFT finished it. No distortion of lower symmetry was looked for, except any that an order of spins or orbitals brings, so the crystal may be unstable against one.", "The values with spin–orbit coupling rest on a further run, with no atom moved. All the others leave it out. With Pa to Cm we haven't tested the coupling's effect on the formation energy against measurement, and it can differ much between functionals and between programs.", "The hull is built from a list of measured and predicted phases of these elements, in the same method. Most of those were relaxed by a learned potential and then loosely by DFT, which in a few left the potential's cell as it was.", "In our tests the cohesive energies of Th to Cm missed by up to 1 eV per atom.", "The formation energy is relative to bcc Na, bcc Li, tetragonal Pa and O₂ molecules.", "Our list of phases has no other structure of this formula, so none was compared.", "Few compounds of Pa have been made, so a missing competing phase is likelier than usual.", "Protactinium has no stable isotope, so this crystal is radioactive.", "Where empty 5f levels set the gap, that in r²SCAN can be far narrower than a hybrid functional's, and we haven't tested it against measurement.", "With spin–orbit coupling a gap in r²SCAN is usually too narrow, so it needn't be nearer the real one than the gap without."], "structure": {"cell": {"a": 8.164}, "sites": [["Na", "2a", 0, 0, 0], ["Li", "6b", 0, 0.5, 0.5], ["Pa", "8c", 0.25, 0.25, 0.25], ["O", "24g", 0, 0.1761, 0.307]], "relaxed_in": "r²SCAN", "before_relaxation": {"source": "a calculated one from the Alexandria database", "space_group": "Im-3", "cell": {"a": 8.222}, "sites": [["Na", "2a", 0, 0, 0], ["Li", "6b", 0, 0.5, 0.5], ["Pa", "8c", 0.25, 0.25, 0.25], ["O", "24g", 0, 0.1779, 0.3058]]}}, "values": {"formation_energy_eV_per_atom": -3.311, "energy_above_hull_meV_per_atom": 79, "cohesive_energy_eV_per_atom": 6.58, "band_gap_eV": 3.49, "gap_is_direct": true, "least_direct_gap_eV": 3.49, "density_g_per_cm3": 7.08, "volume_Å3_per_atom": 13.61, "magnetic_order": "none", "formation_energy_with_spin_orbit_eV_per_atom": -3.334, "band_gap_with_spin_orbit_eV": 2.97, "least_direct_gap_with_spin_orbit_eV": 3.05, "dimensions_of_bonding": 3, "is_polar": false, "nearest_neighbours_Å": {"Li–O": 2.13, "Pa–O": 2.18, "Na–O": 2.89}, "neighbours": {"Na": "12 O at 2.89 Å [NaO₁₂ icosahedron]", "Li": "4 O at 2.13 Å [LiO₄ square, angles 85 to 95°]", "Pa": "6 O at 2.18 Å [PaO₆ octahedron]", "O": "1 Li at 2.13 Å, 2 Pa at 2.18 Å and 1 Na at 2.89 Å"}, "shortest_distances_of_other_pairs_Å": {"Na–Pa": 3.54, "Li–Pa": 3.54}, "lowest_mixture_of_other_formulas": [{"formula": "LiPaO3", "space_group": "Cmcm", "share_of_atoms": 0.75, "formation_energy_eV_per_atom": -3.414, "structure_is_from": "our own calculations"}, {"formula": "NaPa3O8", "space_group": "C2/m", "share_of_atoms": 0.15, "formation_energy_eV_per_atom": -3.708, "structure_is_from": "our own calculations"}, {"formula": "Na3PaO4", "space_group": "Fmmm", "share_of_atoms": 0.1, "formation_energy_eV_per_atom": -2.733, "structure_is_by_analogy": true}], "energy_above_that_mixture_meV_per_atom": 79}, "notes_on_the_results": {"notes": ["Through its 12 O, Na shares faces with 8 Pa, and edges with 6 Li. Through its 4 O, Li shares edges with 2 Na, and corners with 8 Pa. Through its 6 O, Pa shares faces with 2 Na, and corners with 6 Li and 6 Pa (Pa–O–Pa 139°).", "No moments survive from a start with parallel spins.", "The band gap is direct, at H."]}, "run_times": {"relaxation_and_ground_state": ["The learned potential PET-MAD, first guess at the structure, which DFT may not use (20 atoms): 10 s on 4 vCPUs (AMD EPYC).", "r²SCAN single point, 3 runs (20 atoms): from 4 s (3×3×3 k-mesh) to 52 s (6×6×6 k-mesh) on 4 vCPUs, summing to 82 s.", "r²SCAN relaxation (20 atoms, 32 k-points, 6 steps): 39 s on 4 vCPUs (Intel Xeon).", "r²SCAN single point with band energies, 2 runs (20 atoms, 32 k-points): 8 s (bands at 21 k-points) and 16 s (bands at 4 k-points) on 4 vCPUs.", "r²SCAN+SOC single point with band energies, 2 runs (20 atoms, 3×3×3 k-mesh): 5 s (with a search for the band edges over many further k-points) and 9 s (bands at 7 k-points) on 16 vCPUs.", "Together these used 14 vCPU-minutes."]}}